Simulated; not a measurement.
{"formula": "Tb2Ru2O7", "space_group": "Fd-3m", "property": "magnetic ground state among collinear orders", "method": {"name": "r²SCAN", "program": "our DFT code", "known_error": "On insulators without a U in our tests, it told rightly whether a magnet has a net moment or is an antiferromagnet in 124 of 135, missed measured ordered moments by 0.4 μB on average, and gave an order to 9 of 22 that really have none. Its competing phases and elements may have used one too. Put on one zero, their energies agreed within 0.13 meV per atom in nine of ten, but about one magnetic run in fifty ended in another state."}, "notes": ["The moments are spins alone, and a site's is that within a sphere whose radius is about 0.4 of its atom's shortest bond. That holds only a third to three quarters of a 4d or 5d ion's spin.", "A label such as O2 counts that element's sites, in the structure's order.", "Tb is calculated as trivalent, with its 4f electrons held in the core, so their moment and levels are left out. Its PAW file is pslibrary's, regenerated with an added f projector that was set by agreement with VASP.", "Tb's filled 4f level can really lie above the anions' bands, and narrow the gap greatly."], "caution": "Some of these results are doubtful; see the notes after them.", "values": {"magnetic_order_without_4f_moments": "antiferromagnetic", "kind_of_order_is_decided_in_this_method": false, "net_moment_without_4f_moments_μB_per_formula_unit": 0.0, "site_moments_without_4f_moments_μB": {"Ru": [1.17, -1.17], "O2": [0.08, -0.08, 0.0]}, "list_of_orders": [{"order": "spins opposed in 2/3 of the Ru–Ru pairs at 3.60 Å and 2/3 at 6.23 Å", "energy_meV_per_magnetic_atom": -75}, {"order": "the ground state's order (spins opposed in 2/3 of the Ru–Ru pairs at 3.60 Å and 1/3 at 6.23 Å)", "energy_meV_per_magnetic_atom": -75}, {"order": "spins opposed in half of the Ru–Ru pairs at 3.60 Å and half at 6.23 Å", "energy_meV_per_magnetic_atom": -57}, {"order": "spins opposed in 1/3 of the Ru–Ru pairs at 3.60 Å and 2/3 at 6.23 Å", "energy_meV_per_magnetic_atom": -38}, {"order": "parallel spins", "energy_meV_per_magnetic_atom": 0}]}, "structure": {"origin_choice": 2, "cell": {"a": 10.173}, "sites": [["Tb", "16c", 0, 0, 0], ["Ru", "16d", 0.5, 0.5, 0.5], ["O", "8a", 0.125, 0.125, 0.125], ["O", "48f", 0.4143, 0.125, 0.125]], "relaxed_in": "r²SCAN", "starting_structure": "a calculated one from the Materials Project"}, "ground_state": {"method": "r²SCAN", "program": "our DFT code", "energy_above_hull_meV_per_atom": 0}, "notes_on_the_results": {"notes": ["By their coarse meshes of k-points, the list's energies can be several meV off.", "The magnetic order is undecided, since the states that were compared may fill their orbitals differently. The values are for the one that ends lowest. Spins are opposed in 2/3 of the Ru–Ru pairs at 3.60 Å.", "This is the lowest state found from six collinear starts. The list's distances and energies, per Ru, are from rougher runs with fewer k-points, on the structure relaxed from parallel spins. With the two compared states relaxed and with the full k-points, this state lies 80 meV per Ru below parallel spins. The order that is lowest in the list has no final run to set against this one, so the pattern of the opposed spins is in doubt. The list leaves out the state without moments, which lies at +358.", "This order drops a symmetry axis through the Ru ions, whose partly filled d level can then take a filling of its orbitals that parallel spins may have missed. So its difference from parallel spins may not be a coupling of the spins, and the order is in doubt.", "In its magnetic order, a distortion shifts atoms by up to 0.02 Å, which is averaged out in the structure that is given.", "Without a U, the gap in r²SCAN of a compound with moments on an open d shell can be several times too narrow.", "The ground state leaves out spin–orbit coupling, which is strong on Ru, and can change or remove the moments, and with them the order and any gap."]}}